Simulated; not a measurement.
{"formula": "Sc2CuGe2", "space_group": "P4/mbm", "property": "optical response and colour of a metal", "method": {"name": "r²SCAN", "program": "dft", "known_error": "In our tests on 21 metals, its reflectance near 633 nm missed the measured one by 4 percentage points in the median, but by 19 to 28 in copper, TiN and AuAl₂, and in an earlier test by 38 in VN."}, "notes": ["The spectrum is that of independent particles, without local fields or spin–orbit coupling. The free electrons' damping isn't calculated, but taken as 0.1 eV. The transitions between bands are smeared by 0.1 eV, and their lifetimes, which would smooth peaks and dips, are left out.", "A reflectance is a flat surface's at normal incidence, and the colour is that of its mirror reflection in daylight. They and ε are means over polarisations. The film is free-standing and has that mean ε, and the sunlight is AM1.5G. The sphere is far smaller than the wavelength, and a value for a range is a mean over photon energy. The dip is the lowest clear local minimum from 390 to 750 nm, and its place is only rough.", "r²SCAN puts the filled d bands of Cu too high, so any transitions from them begin too low, in a true metal by some tenths of an eV.", "The lowest plasmon is taken as the first energy at which ε₁ rises through zero with an ε₂ under 2, or under 5 if that zero is sharp. The strongest peak of energy loss can lie far higher. Over 8 eV ε₁ often grazes zero, so the plasmon can be many eV wide, and another zero could have counted. Its energy hasn't been tested against measurement."], "structure": {"cell": {"a": 6.543, "c": 4.086}, "sites": [["Sc", "4g", 0.1722, 0.6722, 0], ["Cu", "2b", 0, 0, 0.5], ["Ge", "4h", 0.3649, 0.8649, 0.5]], "relaxed_in": "r²SCAN", "starting_structure": "a calculated one from the Alexandria database"}, "values": {"unscreened_plasma_energy_of_free_electrons_eV": 3.67, "polarisation_of_plasmon_and_onset": "none, as they are those of the mean ε", "lowest_plasmon_eV": 16.26, "interband_onset_eV": null, "reflectance_percent": {"450 nm": 46, "550 nm": 47, "633 nm": 46, "650 nm": 46}, "permittivity_at_633_nm": {"ε1": 4.8, "ε2": 17}, "dip_in_reflectance": {"wavelength_nm": 410, "reflectance_percent": 40}, "interband_ε2": {"0.5 eV": 24, "0.75 eV": 34, "1 eV": 24, "1.25 eV": 21, "1.5 eV": 19, "2 eV": 16, "3 eV": 11, "5 eV": 10}, "colour_CIELAB": {"L*": 74, "a*": -2, "b*": 2, "C*": 3}, "sunlight_absorbed_by_an_opaque_piece_percent": 49, "daylight_through_a_10_nm_film_percent": 27, "width_of_hyperbolic_range_eV": 0.0, "absorption_of_a_small_sphere_in_water_um2_per_um3": {"400 to 700 nm": 14, "700 to 1350 nm": 6.6}, "mean_interband_ε2_from_800_to_2500_nm": 25}, "ground_state": {"method": "r²SCAN", "program": "dft", "energy_above_hull_meV_per_atom": 93, "magnetic_order": "none"}, "notes_on_the_results": {"notes": ["The mean ε₁ first rises through zero at 0.64 eV, but with an ε₂ of 34 that is too damped to count as a plasmon. The lowest zero that is sharp, or has little loss, is the plasmon at 16.26 eV.", "Up to 8 eV, the mean ε₂ of the transitions between bands has a local peak of 34 at 0.8 eV. It is already over 1 at 0.3 eV, the lowest energy that is looked at, so no onset is given. A clear window, in which it stays under 1 just above the plasmon, is looked for only where the plasmon lies under 5 eV.", "At 633 nm, by axis, ε is 4.8 + 20i across c and 4.8 + 11i along c. Depending on the polarisation, it reflects 50% across c and 38% along c, a contrast of 12 points.", "The absorption of a small sphere of it in water has no strong, clear peak between 0.5 and 5 eV, but rises to 51 μm² per μm³ by 5 eV. The sphere's plasmon needs ε₁ near −3.5 and a small ε₂.", "From 4.36 eV to 5.29 eV, ε₁ is negative for one polarisation and positive for another, and that is the widest of several such stretches. But to count as hyperbolic it has to be larger in size than ε₂ in both, and no such range is 0.05 eV wide. Within that stretch it comes nearest at 4.76 eV, where ε is −2.8 + 11i across c and 1.6 + 11i along c."]}, "run_times": {"this_property": ["r²SCAN single point with independent-particle optics (10 atoms, 350 k-points, 175-point k-mesh for the optics, 142 bands, k·p interpolation between the k-points): 1.9 min on 4 vCPUs (Intel Xeon)."]}}